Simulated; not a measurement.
{"formula": "NaZn3(H2AsO4)(AsO4)2", "space_group": "C2/c", "property": "elastic stiffness", "method": {"name": "r²SCAN, from the stresses under small strains with the atoms relaxed, at 0 K", "program": "dft", "known_error": "In our tests of r²SCAN on semiconductors and insulators without moments, the bulk modulus was typically 6% from the measured one (167 crystals), and the shear modulus 4%, mostly too high (57)."}, "notes": ["The remaining notes are on the crystal's structure and ground state.", "The gap in r²SCAN is typically 20 to 30% too narrow, by our tests."], "caution": "Some of these results are doubtful; see the notes after them.", "structure": {"cell": {"a": 12.019, "b": 12.341, "c": 6.763, "beta": 112.65}, "sites": [["Na", "4e", 0, 0.0137, 0.25], ["Zn", "4e", 0, 0.2877, 0.25], ["Zn", "8f", 0.2028, 0.1589, 0.1159], ["H", "8f", 0.1101, 0.482, 0.7952], ["As", "4e", 0, 0.6896, 0.25], ["As", "8f", 0.2219, 0.1157, 0.6151], ["O", "8f", 0.0334, 0.2381, 0.9752], ["O", "8f", 0.1157, 0.3967, 0.7675], ["O", "8f", 0.1299, 0.4086, 0.3332], ["O", "8f", 0.1482, 0.0028, 0.0973], ["O", "8f", 0.1511, 0.1769, 0.374], ["O", "8f", 0.211, 0.1905, 0.8161]], "relaxed_in": "r²SCAN", "starting_structure": "a calculated one from the Materials Cloud three-dimensional crystals database, as copied in the data set Massive Atomic Diversity"}, "values": {"bulk_modulus_GPa": null, "shear_modulus_GPa": null, "young_modulus_GPa": null, "poisson_ratio": null, "elastically_stable": null, "elastic_constants_GPa": null, "density_g_per_cm3": 4.58}, "measured": ["Measured: density 4.49 g/cm³ (o'danielite, calculated from X-ray cell)."], "ground_state": {"method": "r²SCAN", "program": "dft", "energy_above_hull_meV_per_atom": 0, "magnetic_order": "none"}, "notes_on_the_results": {"notes": ["A strain of about 1% moves atoms by up to 0.42 Å, and that cell ends about 4 meV per atom below the relaxed crystal. So the crystal is unstable, or only a small barrier keeps it from a lower structure, and there are no reliable elastic constants. Atoms of the site H move furthest, one of them roughly along b, under the strain ε₂ = +1%, ε₄ = −1.5% (x along a and y in the plane of a and b).", "A linear fit to the stresses all the same gives, in GPa, C₁₁ = 162, C₁₂ = 65.4, C₁₃ = 73.1, C₂₂ = 180, C₂₃ = 90.7, C₃₃ = 178, C₄₄ = 24.1, C₅₅ = 38.6, C₆₆ = 14.1, C₁₅ = 6.2, C₂₅ = −4.7, C₃₅ = 2.7, C₄₆ = −7.6 (atoms relaxed under strains of about 1%, x along a and y in the plane of a and b). Hill's mean of those gives a bulk modulus of 108 GPa and a shear modulus of 29.7 GPa. These numbers may be far off, and don't count as results.", "That fit includes the lower structure's stress, so its numbers aren't this crystal's."]}, "run_times": {"this_property": ["r²SCAN relaxation in a fixed cell for the elastic constants, 8 runs (42 atoms, 45 k-points): from 27 s (7 steps) to 2.6 min (12 steps) on 16 vCPUs, summing to 11 min."]}}